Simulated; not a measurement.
{"fragment": "F2", "formula": "F2", "face": "TaSi₂(10-12)", "about": "Part of a network of reactions for the thermal atomic layer deposition of TaSi2 on itself. The slab was cut from the crystal at rev-vdW-DF2's lattice (a = 4.800, c = 6.586 Å), and is 7.6 Å thick, with its lowest 52% of atoms held and Si outermost. In rev-vdW-DF2 it had the lowest surface energy of 24 endings of 6 low-index faces that aren't polar, each in its smallest cell, at chemical potentials midway between those of the film's equilibria with its two neighbouring solids. In rev-vdW-DF2's tests of this slab with Cl, CO and an adatom, a finer k-mesh than the energies' moved an energy of adsorption by up to 0.009 eV (0.6%), a wider cell (where the site was the same) by 0.01 eV (0.7%), and more held layers by 0.06 eV (3.8%), where the percentages are of those energies' mean size.", "method": "Plane-wave PAW DFT. rev-vdW-DF2 made the structures and vibrations, from starts that learned potentials proposed, and r²SCAN+rVV10, optB88-vdW and RPBE are single points on those structures. optB88-vdW is close kin to rev-vdW-DF2, so their agreement shows little, and RPBE has no dispersion, so it binds large fragments too weakly. A star marks what is adsorbed. Each fragment is alone in its cell on a clean face, where a film that grows is crowded and rough. Energies are electronic, with no zero-point energy unless they say so. The slab is Ta27Si60, with its lowest 45 atoms held, in a cell of 1.53 nm² by 25 Å, with a dipole correction. Its k-mesh is 2×2 shifted for structures and 3×3 shifted for energies, which are extrapolated from a Gaussian smearing of 0.2 eV. Each energy had a search for lower electronic states. rev-vdW-DF2's also tested for a magnet, and the other methods have spin only where it found one. Free molecules and solids were relaxed in rev-vdW-DF2 too, in cells and meshes of their own, and each method has one cutoff for them and the slab. Atoms count as bonded within 1.22 times the sum of their covalent radii plus 0.1 Å, and hollows of different stacking aren't told apart. Wavenumbers are with the slab held still, so by the reduced mass the stretch of a bond to one of its atoms is too low, by up to about half where that atom is much the lighter.", "search": "The learned potential PET-MAD relaxed 40 starts, which were made by docking it at random sites. Another learned potential relaxed 48 more starts. DFT relaxed 2 of the proposed structures.", "known_errors": ["Against 9 binding energies of H, O and small molecules on Ru, Rh and Ir, derived from measurements, the mean absolute error was 0.33 eV (29% of the mean size) in rev-vdW-DF2, 0.49 (43%) in r²SCAN+rVV10, 0.33 (29%) in optB88-vdW and 0.29 (25%) in RPBE. In rev-vdW-DF2, all of them were too strong. RPBE's error is mostly that of NH₃ and two alkanes, which it binds too weakly or not at all. In rev-vdW-DF2, 7 differences between them of over 0.2 eV (0.61 on average) were 25% off, and 100% had the right sign. So rev-vdW-DF2 missed our pass mark (0.2 eV and 25%, with differences under 50% off and 85% right in sign). Trends between faces are barely tested. No measured case had a halogen, a precursor or a large ligand, or was on Mo or a compound.", "A random 75 early fragments were searched again, about three times as hard and from another seed. In rev-vdW-DF2 that found a state over 0.1 eV lower (3% of a mean formation energy) in 6 of them, by at most 0.8 eV. The larger ones among them had had about 50 to 65 starts on PET-MAD, where later ones have 112."], "first_starts_that_became_something_else_on_PET-MAD": {"2 F*": 38}, "outcome": "No minimum was found in which it stays whole. In rev-vdW-DF2 the lowest of its starts relaxed to 2 F*.", "run_times": ["a search for a fragment's poses with the learned potential PET-MAD (89 atoms): 150 s on 16 vCPUs (AMD EPYC).", "relaxations with a learned potential, and not DFT (89 atoms): 9 s on one shared H100.", "rev-vdW-DF2 relaxation of a slab, 3 runs (87 to 89 atoms): 36 to 533 s each on 16 vCPUs (AMD EPYC).", "rev-vdW-DF2 single point on a slab, with a search for lower electronic states, 2 runs (87 atoms): 24 to 328 s each on 16 vCPUs (AMD EPYC).", "r²SCAN+rVV10 single point on a slab, with a search for lower electronic states (87 atoms): 135 s on 16 vCPUs (AMD EPYC).", "optB88-vdW single point on a slab, with a search for lower electronic states (87 atoms): 43 s on 16 vCPUs (AMD EPYC).", "RPBE single point on a slab, with a search for lower electronic states (87 atoms): 48 s on 16 vCPUs (AMD EPYC)."]}